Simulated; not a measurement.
{"formula": "Mn2GaCr3Se8", "space_group": "R-3m", "property": "orbital make-up of the electronic states", "method": {"name": "r²SCAN, with Löwdin's projections of the states", "program": "our DFT code", "known_error": "In our tests on 61 crystals, our DFT code and VASP agreed within 0.05 eV on a centre and 1 point on a share nine times in ten, but another choice of orbitals often changes a share by 10 to 60% of itself, and typically moves a centre by 0.1 eV, or by 0.3 for an early metal's d and 0.7 for a metal's p."}, "notes": ["Our DFT code projects the states on free atoms' orbitals, made orthogonal by Löwdin's method, and our own script averages over energy, so counts and shares are approximate.", "A shell's centre is the mean energy of the middle 80% of its filled states, over all its element's atoms, and its marks are the means around their 10% and 90% points. Its count includes its share of the bonds, so a formally empty shell has one too.", "Energies are from the valence-band top, and states are counted down to −12 eV, or −17 for Ga 4s, Ga 4p, Cr 3d and Se 4p. A shell may have gaps between its marks, so its centre is a mean and needn't be a level. Weight in a distant band can pull a mark far out, and the centre too.", "The shares of the highest filled and the lowest empty state are means over any states that are degenerate with them. Those within 0.3 eV can differ, since a flatter band nearby can outweigh that state.", "The rest of the states lies in shells that aren't named, such as most elements' outer s, or in no orbital, as between the atoms. Most metals' empty p shells aren't projected on, so their neighbours' counts and shares take in part of that weight.", "These states are calculated without spin–orbit coupling, which would split Se 4p.", "The remaining notes are on the crystal's structure and ground state.", "r²SCAN can choose the wrong magnetic order, or give one to a crystal that really has none."], "caution": "The crystal's structure or ground state is in some doubt; see the notes after the results.", "structure": {"cell": {"a": 7.552, "c": 18.51}, "sites": [["Mn", "6c", 0, 0, 0.3757], ["Ga", "3a", 0, 0, 0], ["Cr", "9d", 0.5, 0, 0.5], ["Se", "6c", 0, 0, 0.2387], ["Se", "18h", 0.1536, 0.8464, 0.0881]], "relaxed_in": "r²SCAN", "starting_structure": "a calculated one, made by putting other elements into a structure from the Materials Project or the Crystallography Open Database and relaxing it with the learned potential PET-OMat"}, "values": {"filled_shells": {"Mn 3d": {"electrons_per_atom": 5.3, "centre_eV": -3.18, "lower_mark_eV": -4.4, "upper_mark_eV": -1.4}, "Ga 4s": {"electrons_per_atom": 1.1, "centre_eV": -7.04, "lower_mark_eV": -13.8, "upper_mark_eV": -2.9}, "Ga 4p": {"electrons_per_atom": 1.7, "centre_eV": null, "lower_mark_eV": null, "upper_mark_eV": -1.8}, "Cr 3d": {"electrons_per_atom": 4.7, "centre_eV": -2.3, "lower_mark_eV": -4.7, "upper_mark_eV": -1.2}, "Se 4p": {"electrons_per_atom": 4.7, "centre_eV": -2.96, "lower_mark_eV": -5.1, "upper_mark_eV": -1.0}}, "shares_within_0.3_eV_of_the_valence_band_top_percent": {"Se 4p": 78, "Mn 3d": 12, "Cr 3d": 6, "the rest": 3}, "shares_within_0.3_eV_of_the_conduction_band_bottom_percent": {"Ga 4s": 29, "Se 4p": 28, "Cr 3d": 17, "Mn 3d": 13, "Ga 4p": 2, "the rest": 12}, "shares_of_the_highest_filled_state_percent": {"Se 4p": 84, "Mn 3d": 13, "the rest": 3}, "shares_of_the_lowest_empty_state_percent": {"Ga 4s": 32, "Se 4p": 25, "Cr 3d": 17, "Mn 3d": 10, "Ga 4p": 1, "the rest": 15}}, "ground_state": {"method": "r²SCAN", "program": "our DFT code", "energy_above_hull_meV_per_atom": 32, "magnetic_order": "antiferromagnetic"}, "notes_on_the_results": {"notes": ["Part of Ga 4p lies far down, among the s bands, which pull its lower mark down to −13.4 eV, and can pull its centre too, which comes out at −6.74 eV, so neither is given as a value.", "The remaining notes are on the crystal's structure and ground state.", "Without a U, the gap in r²SCAN of a compound with moments on an open d shell can be several times too narrow."]}, "run_times": {"this_property": ["Our DFT code, r²SCAN single point with density of states (28 atoms, 5×5×5 k-mesh, 9×9×9 k-mesh for the density of states, spin-polarised): 2.9 min on 16 vCPUs (AMD EPYC)."]}}